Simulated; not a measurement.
{"formula": "C5H11Cl2N3", "space_group": "P2_1", "property": "refractive index and optical absorption", "method": {"name": "r²SCAN+rVV10 by independent particles, moved to HSE06's gap, without excitons, local fields, phonons or spin–orbit coupling", "program": "dft", "known_error": "In our tests on three crystals of molecules or rare-gas atoms the refractive index was 6 to 9% too high, partly because their relaxed cells are denser than the measured ones."}, "notes": ["Local fields, which are strong in a molecule or a molecular ion, would lower the index most along its bonds, and can halve the birefringence.", "The onsets rest on HSE06's gap, which is too narrow in such crystals, and leave out excitons, which lower a real edge and so take back much of that error, or reverse it. In our two tests, that gap lay 0.3 and 0.4 eV above the measured edge of absorption.", "Coordinates of k are in the reciprocal axes of the conventional cell.", "The remaining notes are on the crystal's structure and ground state.", "In a crystal of molecules, the gap in r²SCAN+rVV10 was typically 35 to 45% narrower than by G₀W₀ in our tests."], "values": {"refractive_index_at_long_wavelengths": 1.67, "electronic_permittivity": 2.78, "refractive_index_at_589_nm": 1.69, "refractive_index_at_589_nm_by_polarisation": {"at 38° from a": 1.63, "along b": 1.7, "at 36° from c": 1.74}, "birefringence_at_long_wavelengths": 0.104, "birefringence_at_589_nm": 0.111, "abbe_number": 43, "onset_of_direct_absorption_at_1_per_μm_eV": 5.72, "onset_above_band_gap_eV": 0.01, "onset_of_direct_absorption_at_10_per_μm_eV": 5.8, "direct_absorption_at_589_nm_per_μm": 0, "efficiency_of_an_ideal_solar_cell_0.5_μm_thick_by_direct_absorption_percent": 0.0}, "structure": {"cell": {"a": 4.422, "b": 12.422, "c": 7.469, "beta": 92.66}, "sites": [["C", "2a", 0.009, 0, 0.4834], ["C", "2a", -0.01, 0.4178, 0.8215], ["C", "2a", 0.0067, 0.8152, 0.9357], ["C", "2a", 0.0853, 0.0144, 0.2884], ["C", "2a", 0.1964, 0.3375, 0.8021], ["H", "2a", 0.0221, 0.5971, 0.2916], ["H", "2a", 0.0637, 0.7835, 0.807], ["H", "2a", 0.0442, 0.5824, 0.7695], ["H", "2a", 0.1305, 0.659, 0.4813], ["H", "2a", 0.1635, 0.9435, 0.5524], ["H", "2a", 0.2215, 0.4703, 0.5032], ["H", "2a", 0.2394, 0.1404, 0.5648], ["H", "2a", 0.2935, 0.9506, 0.961], ["H", "2a", 0.3243, 0.0353, 0.2782], ["H", "2a", 0.3244, 0.2077, 0.9745], ["H", "2a", 0.3428, 0.3188, 0.6943], ["N", "2a", 0.0295, 0.1055, 0.5762], ["N", "2a", 0.1342, 0.9007, 0.0153], ["N", "2a", 0.1943, 0.2759, 0.9551], ["Cl", "2a", 0.4152, 0.5744, 0.1115], ["Cl", "2a", 0.4709, 0.7515, 0.596]], "relaxed_in": "r²SCAN+rVV10", "starting_structure": "a measured one from the Crystallography Open Database"}, "ground_state": {"method": "r²SCAN+rVV10", "program": "dft", "energy_above_hull_meV_per_atom": 139, "magnetic_order": "none"}, "notes_on_the_results": {"notes": ["Every transition is moved up by 0.95 eV, which makes the least direct gap 5.72 eV, as in HSE06. That is also its band gap, to within 0.02 eV.", "The transition across r²SCAN+rVV10's least direct gap, at a point near k = (0, 0, 0.33), is weak: its Kane energy 2|p|²/m is 0.38 eV, as a mean over polarisations. The first transition at that point whose mean Kane energy is 1 eV or more lies 0.95 eV higher. But absorption is strong just above that gap, so the transition across the least direct gap doesn't describe the edge.", "Some polarisation reaches 1 per μm at 5.72 eV, and at 5.87 eV all of them do, a spread of 0.15 eV. The first polarisation lies at 33° from c and the last at 28° from a, 83° apart.", "Up to 13 eV, the mean ε₂, smoothed by 0.1 eV, has 5 peaks, of which the lowest in energy and the most prominent are 1.7 at 6.2 eV, 2.1 at 6.8 eV, 3.1 at 8.2 eV and 3.4 at 9.0 eV."]}, "run_times": {"this_property": ["HSE06 single point with band energies (42 atoms, 18 k-points, bands at 10 k-points): 39 s on 16 vCPUs (AMD EPYC).", "r²SCAN+rVV10 single point with independent-particle optics (42 atoms, 48 k-points, 24-point k-mesh for the optics, 161 bands, k·p interpolation between the k-points): 28 s on 16 vCPUs (AMD EPYC).", "r²SCAN+rVV10 single point with independent-particle optics (42 atoms, 48 k-points, 1 k-point for the optics, 68 empty bands): 22 s on 16 vCPUs (AMD EPYC).", "Together these used 24 vCPU-minutes."]}}